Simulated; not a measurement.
{"formula": "NiPt6Ag", "space_group": "P4/mmm", "property": "plasma frequency and Fermi velocity", "method": {"name": "r²SCAN", "program": "The DFT code and BoltzTraP2 26.3.1", "known_error": "In our tests on 28 metals, its plasma frequencies missed the measured ones by 13% in the median and were mostly too high, most of all in the magnets Fe and FeSn, at 1.7 and 2.6 times the measured."}, "notes": ["BoltzTraP2 interpolated the bands from 3919 irreducible k-points. The sums over the Fermi surface are at 300 K, without spin–orbit coupling. The plasma frequency is Drude's, unscreened. All electrons are taken to have one mean free path λ, which isn't calculated. Correlations that make electrons heavier are left out.", "These are the figures of the magnetic order that is given, and can change much with that order.", "The remaining notes are on the crystal's structure and ground state.", "r²SCAN can give a metal moments that are too large, or that the real one lacks, and can choose the wrong order."], "values": {"plasma_frequency_eV": 4.87, "rms_fermi_velocity_1e5_m_per_s": 3.9, "resistivity_times_mean_free_path_1e-16_ohm_m2": 8.89, "lowest_plasma_frequency_eV": 4.47, "highest_plasma_frequency_eV": 5.05, "resistivity_times_mean_free_path_along_best_axis_1e-16_ohm_m2": 8.46, "resistivity_times_mean_free_path_along_worst_axis_1e-16_ohm_m2": 9.89}, "structure": {"cell": {"a": 3.918, "c": 7.8}, "sites": [["Ni", "1a", 0, 0, 0], ["Pt", "1c", 0.5, 0.5, 0], ["Pt", "1d", 0.5, 0.5, 0.5], ["Pt", "4i", 0, 0.5, 0.239], ["Ag", "1b", 0, 0, 0.5]], "relaxed_in": "r²SCAN", "starting_structure": "a calculated one from the Alexandria database"}, "ground_state": {"method": "r²SCAN", "program": "dft", "energy_above_hull_meV_per_atom": 33, "magnetic_order": "antiferromagnetic"}, "notes_on_the_results": {"notes": ["The plasma frequency is 5.05 eV in the ab plane and 4.47 along c, with a root mean square of 4.87. On their own k-mesh, these sums have 0.89 states per eV and atom at the Fermi level.", "The resistivity times λ is 8.46 × 10⁻¹⁶ Ω m² in the ab plane and 9.89 along c, with a harmonic mean of 8.89."]}, "run_times": {"this_property": ["r²SCAN single point with band energies, 33 runs (16 atoms, 392 k-points, spin-polarised): from 36 s (bands at 210 k-points) to 87 s (bands at 301 k-points) on 16 vCPUs, summing to 34 min.", "BoltzTraP2, band interpolation and Boltzmann transport, 5 runs (16 atoms, 30 bands): from 8 s (38 irreducible k-points) to 32 s (1,391 irreducible k-points) on 4 vCPUs (AMD EPYC), summing to 72 s.", "BoltzTraP2, band interpolation and Boltzmann transport (16 atoms, 30 bands, 3,919 irreducible k-points): 93 s on 32 vCPUs (Intel Xeon).", "Together these used 10 vCPU-hours."]}}